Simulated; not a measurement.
{"formula": "Ti8PdCu3", "space_group": "P4/mmm", "property": "electric field gradients and quadrupole couplings", "method": {"name": "r²SCAN", "program": "our DFT code", "known_error": "In our tests on 74 crystals, 83 quadrupole couplings of various elements lay typically 10% from the measured ones, and within 25% four times in five, though small ones can be far off."}, "notes": ["The gradients are for atoms at rest. Vzz is the tensor's principal value of largest size. A coupling is the size of eQVzz/h, for the isotope's tabulated quadrupole moment Q (Stone, IAEA, INDC(NDS)-0833, 2021). A site's number counts its element's sites in the structure's order.", "The gradient at Pd is what is left of large parts that cancel. In our repeats of gradients over 0.3 × 10²¹ V/m² that passed our other checks, our DFT code's and VASP's sizes differed by over a quarter at 3 of 36 sites of Pd and 12 of 55 of Pt."], "caution": "Some of these results are doubtful; see the notes after them.", "values": {"sites": {"Ti1": {"Vzz_1e21_V_per_m2": 0.43, "asymmetry": 0.0, "isotope": "49Ti", "quadrupole_coupling_size_MHz": 2.6, "highest_NQR_line_MHz": 0.557}, "Ti2": {"Vzz_1e21_V_per_m2": -0.37, "asymmetry": 0.0, "isotope": "49Ti", "quadrupole_coupling_size_MHz": 2.23, "highest_NQR_line_MHz": 0.477}, "Ti3": {"Vzz_1e21_V_per_m2": -0.99, "asymmetry": 0.0, "isotope": "49Ti", "quadrupole_coupling_size_MHz": 5.91, "highest_NQR_line_MHz": 1.27}, "Ti4": {"Vzz_1e21_V_per_m2": -0.17, "asymmetry": 0.0, "isotope": "49Ti", "quadrupole_coupling_size_MHz": 0.989, "highest_NQR_line_MHz": 0.212}, "Pd": {"Vzz_1e21_V_per_m2": -2.55, "asymmetry": 0.0, "isotope": "105Pd", "quadrupole_coupling_size_MHz": 40.6, "highest_NQR_line_MHz": 12.2}, "Cu1": {"Vzz_1e21_V_per_m2": -4.08, "asymmetry": 0.0, "Vzz_axis": "along c", "isotope": "63Cu", "quadrupole_coupling_size_MHz": 21.7, "highest_NQR_line_MHz": 10.9}, "Cu2": {"Vzz_1e21_V_per_m2": -4.38, "asymmetry": 0.0, "Vzz_axis": "along c", "isotope": "63Cu", "quadrupole_coupling_size_MHz": 23.3, "highest_NQR_line_MHz": 11.7}}}, "structure": {"cell": {"a": 2.927, "c": 21.574}, "sites": [["Ti", "2g", 0, 0, 0.1733], ["Ti", "2g", 0, 0, 0.3327], ["Ti", "2h", 0.5, 0.5, 0.0858], ["Ti", "2h", 0.5, 0.5, 0.4205], ["Pd", "1a", 0, 0, 0], ["Cu", "1b", 0, 0, 0.5], ["Cu", "2h", 0.5, 0.5, 0.2526]], "relaxed_in": "r²SCAN", "starting_structure": "a calculated one, made by putting other elements into a structure from the Materials Project or the Crystallography Open Database and relaxing it with the learned potential PET-OMat"}, "ground_state": {"method": "r²SCAN", "program": "our DFT code", "energy_above_hull_meV_per_atom": 4, "magnetic_order": "none"}, "notes_on_the_results": {"notes": ["By Löwdin's projections, Cu1's d orbitals hold 9.67 electrons, and dxy + dx²−y² − (dxz + dyz)/2 − dz² is −0.02, with z along the axis of Vzz; Cu2's d orbitals hold 9.67 electrons, and dxy + dx²−y² − (dxz + dyz)/2 − dz² is −0.02, with z along the axis of Vzz. These counts move charge from anions to cations, so they compare only between sites with like neighbours, and to about 0.03 electron. A positive imbalance makes Vzz more positive, but uneven p orbitals, which aren't counted, often outweigh it.", "At Ti1, Ti2, Ti3, Ti4 and Pd, a coarser mesh of k-points may change the gradient by up to a quarter, or by 0.04 × 10²¹ V/m² where it is small."]}, "run_times": {"this_property": ["Our DFT code, r²SCAN single point with electric field gradients (12 atoms, 968 k-points): 22 s on 16 vCPUs (AMD EPYC).", "Our DFT code, r²SCAN single point with electric field gradients (12 atoms, 576 k-points): 40 s on 4 vCPUs (AMD EPYC).", "Our DFT code, r²SCAN single point (12 atoms, 576 k-points): 46 s on 4 vCPUs (AMD EPYC).", "Together these used 12 vCPU-minutes."]}}